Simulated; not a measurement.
{"formula": "Sm2Ru2O7", "space_group": "Fd-3m", "property": "band gap", "method": {"name": "HSE06, without phonons or spin–orbit coupling", "program": "our DFT code", "known_error": "In our one test on a magnet of a 4d or 5d metal HSE06's gap was about 2 eV wider than the measured one, and in 44 magnetic insulators of 3d metals it missed by 0.7 eV on average."}, "notes": ["Whether the gap is direct is judged in the zone of the magnetic cell, which is twice as large as the crystal's primitive cell and folds its bands.", "Real 4f levels can lie within the gap, and absorb light below it.", "The remaining notes are on the crystal's structure and ground state.", "Sm is calculated as trivalent, with its 4f electrons held in the core, so their moment and levels are left out. Its PAW file is pslibrary's, regenerated with an added f projector that was set by agreement with VASP.", "Sm's empty 4f level may really lie below the conduction band, and narrow the gap.", "r²SCAN can choose the wrong magnetic order, or give one to a crystal that really has none."], "caution": "Some of these results are doubtful; see the notes after them.", "structure": {"origin_choice": 2, "cell": {"a": 10.288}, "sites": [["Sm", "16c", 0, 0, 0], ["Ru", "16d", 0.5, 0.5, 0.5], ["O", "8a", 0.125, 0.125, 0.125], ["O", "48f", 0.4171, 0.125, 0.125]], "relaxed_in": "r²SCAN", "starting_structure": "a calculated one from the Materials Project"}, "values": {"band_gap_eV": 1.57, "gap_type": "indirect", "least_direct_gap_eV": 1.76}, "ground_state": {"method": "r²SCAN", "program": "our DFT code", "energy_above_hull_meV_per_atom": 0, "band_gap_eV": 0.13, "magnetic_order_without_4f_moments": "antiferromagnetic", "kind_of_order_is_decided_in_this_method": false}, "notes_on_the_results": {"notes": ["HSE06 can hold up moments and open a false gap in a compound of a 4d or 5d metal that is really a metal, as many ruthenates and molybdates are.", "The remaining notes are on the crystal's structure and ground state.", "The magnetic order is undecided, since the states that were compared may fill their orbitals differently.", "In its magnetic order, a distortion shifts atoms by up to 0.02 Å, which is averaged out in the structure that is given.", "The ground state leaves out spin–orbit coupling, which is strong on Ru, and can change or remove the moments, and with them the order and any gap."]}, "run_times": {"this_property": ["Our DFT code, HSE06 single point with band energies (44 atoms, 18 k-points, bands at 4 k-points, spin-polarised): 11 min on 32 vCPUs (AMD EPYC)."]}}